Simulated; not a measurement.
{"material": "Nb₅Si₃ on GaSb(001)", "family": "metallic compounds on III–V and II–VI semiconductors", "design": {"semiconductor": "GaSb", "face": "(001)", "contact": "Nb5Si3"}, "name": "Nb₅Si₃ on GaSb(001)", "semiconductor": "GaSb", "semiconductor_face": "(001)", "contact": "Nb5Si3", "contact_structure": "relaxed from COD 1528784", "contact_space_group": "I4/mcm", "spin": "none, so any magnetic order is left out", "terminating_element": null, "segregated_element": null, "method": "Periodic cells of alternating semiconductor and contact, each with two interfaces and its own orientation of the contact, which takes the strain. The learned potential PET-MAD chose each cell's endings and arrangement. Our DFT code then relaxed all but the semiconductor's middle in r²SCAN (PAW, 480 eV). A barrier joins r²SCAN's Fermi level to the bulk's HSE06 band edges through the electrostatic potential in that middle, with spin–orbit coupling in the valence edge. It and the interface energy are means of the cell's two interfaces. The interface energy is against the bulk semiconductor and the strained contact, whose strain energy is the learned potential's, at the chemical potentials given, which are in the middle of any range that is left free, and against the pure element for any added atoms. That with no reservoir has each cell at the potentials that favour it least, of those that the two crystals allow. A relaxation has settled once its forces are under 0.12 eV/Å and the next step promises under 0.03 eV, or once they are under 0.35 eV/Å and two steps have gained under 0.03 eV.", "check_against_measurements": {"summary": "This method failed its comparison with measurements on such contacts. Against 47 published barriers of cleanly laid contacts on III–V crystals, nearly all pure metals and two on an antimony-covered face, it was 0.30 eV off (root mean square), and 0.19 eV too low on average. The difference between two contacts on one crystal was 0.22 eV off, which is worse than the 0.17 eV of predicting none, though the difference between two semiconductors under one metal did beat that. These compounds, the ordered alloys and interface energies are unchecked. So these values are this method's, and aren't known to be a real contact's.", "properties": {}}, "notes": ["with one cell, the barrier is that of the arrangement found, and another search could give a different one", "every interface is clean and at 0 K; the search lets the outer 3 to 4 Å of each crystal mix, which for a reactive metal can take up most or all of the contact, as that may be only 11 Å thick", "the search is short and can miss the lowest arrangement, and the barriers have no image lowering or band bending", "the k-mesh is shifted to leave out the zone's centre, so states at a band's very edge aren't sampled; a negative barrier means that the Fermi level lies in the band, and its size is rough", "VASP supplied the band edges' small steps from the k-mesh to the true extrema, and the spin–orbit shift"], "caution": "Some of these results are doubtful; see the notes after them.", "electron_barrier_eV": 0.63, "hole_barrier_eV": -0.09, "hse06_band_gap_eV": 0.54, "interface_energy_J_per_m2": 0.75, "interface_energy_with_no_reservoir_J_per_m2": 1.17, "values_are": "means over the cells", "cells_without_a_result": 0, "barrier_standard_error_eV": 0.14, "barrier_standard_error_is": "from the 0.14 eV by which such a contact's cells usually scatter", "chemical_potentials_against_the_elements_eV": {"Ga": -0.23, "Sb": -0.23, "Nb": -0.59, "Si": -0.98}, "cells": [{"contact_face": "(001)", "contact_strains_percent": [4.1, 4.1], "area_angstrom2": 94.0, "formula": "Ga41Nb60Sb45Si32", "electron_barrier_eV": 0.63, "hole_barrier_eV": -0.09, "interface_energy_J_per_m2": 0.75, "k_mesh": [4, 4, 1], "largest_force_eV_per_angstrom": 0.082, "relaxation_settled": true, "thickest_mixed_layer_angstrom": 0.0, "contact_atoms": 92, "contact_atoms_over_3.6_angstrom_from_the_semiconductors": 68, "structure_from_the_learned_potential": {"lattice_angstrom": [[4.336, 8.672, 0.0], [-8.672, 4.336, 0.0], [0.119, 4.113, 42.649]], "species": ["Nb", "Si", "Si", "Nb", "Si", "Si", "Si", "Si", "Nb", "Si", "Si", "Nb", "Nb", "Nb", "Nb", "Nb", "Nb", "Nb", "Nb", "Nb", "Ga", "Ga", "Sb", "Sb", "Ga", "Ga", "Sb", "Ga", "Sb", "Sb", "Sb", "Sb", "Sb", "Sb", "Sb", "Ga", "Ga", "Ga", "Ga", "Ga", "Sb", "Sb", "Sb", "Sb", "Sb", "Ga", "Ga", "Ga", "Ga", "Ga", "Sb", "Sb", "Sb", "Sb", "Sb", "Ga", "Ga", "Ga", "Ga", "Ga", "Sb", "Sb", "Sb", "Sb", "Sb", "Ga", "Ga", "Ga", "Ga", "Ga", "Sb", "Sb", "Sb", "Sb", "Sb", "Ga", "Ga", "Ga", "Ga", "Ga", "Sb", "Sb", "Sb", "Sb", "Sb", "Ga", "Ga", "Ga", "Ga", "Ga", "Sb", "Sb", "Sb", "Sb", "Sb", "Ga", "Ga", "Sb", "Ga", "Sb", "Ga", "Sb", "Sb", "Sb", "Ga", "Ga", "Nb", "Nb", "Nb", "Nb", "Nb", "Nb", "Nb", "Nb", "Si", "Si", "Nb", "Si", "Nb", "Si", "Si", "Si", "Si", "Si", "Nb", "Nb", "Nb", "Nb", "Nb", "Nb", "Nb", "Nb", "Nb", "Nb", "Si", "Si", "Si", "Si", "Nb", "Nb", "Nb", "Nb", "Nb", "Nb", "Nb", "Nb", "Si", "Si", "Si", "Si", "Nb", "Nb", "Si", "Si", "Nb", "Nb", "Si", "Si", "Nb", "Nb", "Nb", "Nb", "Nb", "Nb", "Nb", "Nb", "Si", "Si", "Si", "Si", "Nb", "Nb", "Nb", "Nb", "Nb", "Nb", "Nb", "Nb"], "cartesian_positions_angstrom": [[1.951, 6.377, -16.261], [-4.029, 10.687, -16.265], [1.969, 9.086, -16.255], [-2.382, 8.535, -16.241], [-0.741, 6.39, -16.215], [-4.514, 6.905, -16.215], [-0.224, 10.176, -16.218], [-6.715, 8.006, -16.198], [-4.532, 4.209, -16.193], [-1.834, 4.19, -16.187], [-7.243, 4.219, -16.19], [-0.2, 2.045, -16.174], [3.707, 8.182, -14.587], [-2.064, 10.984, -14.588], [-2.718, 2.402, -14.528], [-6.276, 6.019, -14.514], [0.135, 8.159, -14.519], [-4.871, 8.911, -14.501], [0.195, 4.579, -14.484], [-2.732, 6.043, -14.482], [1.995, 6.421, -13.5], [-2.28, 8.655, -13.33], [-4.732, 3.995, -13.138], [-0.097, 1.893, -13.078], [1.76, 9.099, -12.52], [-1.936, 4.066, -12.426], [-4.031, 10.915, -12.41], [1.906, 3.93, -12.36], [-4.332, 6.921, -12.217], [-0.596, 6.534, -12.186], [-2.138, 9.353, -10.025], [-6.47, 3.652, -10.004], [2.098, 5.019, -9.962], [2.168, 9.258, -9.874], [-2.143, 3.557, -9.822], [-4.358, 8.756, -8.587], [0.073, 4.267, -8.48], [-8.562, 4.274, -8.452], [-4.398, 4.234, -8.437], [-0.07, 8.756, -8.431], [0.007, 10.835, -6.799], [-4.325, 6.523, -7.03], [-4.371, 10.815, -6.87], [0.05, 2.13, -6.899], [-0.035, 6.501, -6.961], [2.168, 6.504, -5.366], [-2.168, 2.168, -5.366], [-2.168, 6.504, -5.366], [-2.168, 10.84, -5.366], [-6.504, 6.504, -5.366], [2.168, 8.672, -3.833], [-2.168, 4.336, -3.833], [-2.168, 8.672, -3.833], [-6.504, 4.336, -3.833], [-6.504, 8.672, -3.833], [-4.336, 8.672, -2.3], [0.0, 0.0, -2.3], [0.0, 4.336, -2.3], [0.0, 8.672, -2.3], [-4.336, 4.336, -2.3], [-4.336, 10.84, -0.766], [0.0, 2.168, -0.766], [0.0, 6.504, -0.766], [0.0, 10.84, -0.766], [-4.336, 6.504, -0.766], [-2.168, 6.504, 0.766], [-2.168, 10.84, 0.766], [-6.504, 6.504, 0.766], [2.168, 6.504, 0.766], [-2.168, 2.168, 0.766], [-2.168, 8.672, 2.3], [-6.504, 4.336, 2.3], [-6.504, 8.672, 2.3], [2.168, 8.672, 2.3], [-2.168, 4.336, 2.3], [0.0, 4.336, 3.833], [0.0, 8.672, 3.833], [-4.336, 4.336, 3.833], [-4.336, 8.672, 3.833], [0.0, 0.0, 3.833], [0.0, 6.504, 5.366], [0.0, 10.84, 5.366], [-4.336, 6.504, 5.366], [-4.336, 10.84, 5.366], [0.0, 2.168, 5.366], [-6.488, 6.518, 6.918], [2.188, 6.563, 6.928], [-2.19, 2.069, 6.92], [-2.183, 6.527, 6.921], [-2.167, 10.843, 6.93], [-2.768, 8.632, 8.391], [-6.152, 4.318, 8.426], [-6.071, 8.708, 8.433], [1.88, 8.678, 8.523], [-2.236, 4.364, 8.475], [-8.62, 4.348, 9.274], [0.167, 4.446, 9.625], [-0.73, 10.649, 10.826], [-2.068, 8.148, 10.938], [0.832, 2.079, 10.967], [-3.178, 4.947, 10.962], [-4.61, 10.915, 11.02], [0.029, 6.182, 11.72], [-2.238, 1.75, 11.799], [-4.531, 8.225, 12.086], [-6.531, 4.005, 12.12], [-2.628, 6.556, 13.09], [-2.643, 10.126, 13.114], [3.98, 8.698, 13.129], [-0.466, 3.616, 13.138], [0.215, 8.701, 13.129], [-4.086, 3.594, 13.159], [-6.179, 6.479, 13.171], [2.486, 5.763, 13.194], [2.068, 7.801, 14.78], [-2.236, 4.529, 14.811], [-0.087, 6.151, 14.803], [1.541, 3.983, 14.827], [-2.256, 1.827, 14.818], [-1.726, 8.301, 14.824], [0.453, 1.806, 14.848], [-4.418, 5.619, 14.854], [-0.629, 10.499, 14.851], [-4.401, 11.028, 14.867], [-6.587, 3.984, 14.894], [-4.42, 8.328, 14.896], [-2.595, 6.529, 16.551], [3.88, 8.702, 16.556], [-0.465, 3.644, 16.55], [-2.618, 10.133, 16.568], [2.424, 5.792, 16.555], [-4.058, 3.612, 16.561], [0.301, 8.667, 16.534], [-6.224, 6.515, 16.575], [-4.427, 8.326, 17.744], [-2.256, 1.82, 17.726], [-0.084, 6.158, 17.728], [-6.592, 3.989, 17.747], [-4.056, 10.851, 18.912], [-1.885, 4.348, 18.907], [-4.791, 5.801, 18.915], [1.712, 7.969, 18.905], [-1.887, 7.951, 18.909], [0.263, 1.453, 18.909], [1.716, 4.362, 18.909], [-0.435, 10.858, 18.912], [-2.281, 9.961, 20.633], [-0.115, 3.46, 20.636], [-6.57, 6.687, 20.635], [-0.062, 8.851, 20.635], [-4.425, 8.325, 20.634], [-2.256, 1.82, 20.638], [2.607, 6.13, 20.636], [-3.895, 3.962, 20.637], [-0.089, 6.157, 20.638], [-6.593, 3.988, 20.635], [-2.785, 6.182, 20.636], [3.715, 8.346, 20.637], [1.724, 4.359, 22.365], [-0.447, 10.859, 22.358], [-4.791, 5.807, 22.361], [1.707, 7.962, 22.362], [-1.896, 7.955, 22.364], [0.271, 1.448, 22.359], [-4.056, 10.843, 22.364], [-1.884, 4.353, 22.363], [-0.083, 6.161, 23.543], [-6.592, 3.987, 23.526], [-4.424, 8.327, 23.545], [-2.258, 1.816, 23.528], [0.29, 8.669, 24.729], [-6.219, 6.519, 24.702], [-0.45, 3.642, 24.693], [-2.624, 10.134, 24.724], [2.435, 5.772, 24.732], [-4.072, 3.614, 24.705], [-2.606, 6.546, 24.722], [3.887, 8.678, 24.7]]}, "structure_relaxed_in_r2scan": {"lattice_angstrom": [[4.336, 8.672, 0.0], [-8.672, 4.336, 0.0], [0.118, 4.114, 42.619]], "species": ["Nb", "Si", "Si", "Nb", "Si", "Si", "Si", "Si", "Nb", "Si", "Si", "Nb", "Nb", "Nb", "Nb", "Nb", "Nb", "Nb", "Nb", "Nb", "Ga", "Ga", "Sb", "Sb", "Ga", "Ga", "Sb", "Ga", "Sb", "Sb", "Sb", "Sb", "Sb", "Sb", "Sb", "Ga", "Ga", "Ga", "Ga", "Ga", "Sb", "Sb", "Sb", "Sb", "Sb", "Ga", "Ga", "Ga", "Ga", "Ga", "Sb", "Sb", "Sb", "Sb", "Sb", "Ga", "Ga", "Ga", "Ga", "Ga", "Sb", "Sb", "Sb", "Sb", "Sb", "Ga", "Ga", "Ga", "Ga", "Ga", "Sb", "Sb", "Sb", "Sb", "Sb", "Ga", "Ga", "Ga", "Ga", "Ga", "Sb", "Sb", "Sb", "Sb", "Sb", "Ga", "Ga", "Ga", "Ga", "Ga", "Sb", "Sb", "Sb", "Sb", "Sb", "Ga", "Ga", "Sb", "Ga", "Sb", "Ga", "Sb", "Sb", "Sb", "Ga", "Ga", "Nb", "Nb", "Nb", "Nb", "Nb", "Nb", "Nb", "Nb", "Si", "Si", "Nb", "Si", "Nb", "Si", "Si", "Si", "Si", "Si", "Nb", "Nb", "Nb", "Nb", "Nb", "Nb", "Nb", "Nb", "Nb", "Nb", "Si", "Si", "Si", "Si", "Nb", "Nb", "Nb", "Nb", "Nb", "Nb", "Nb", "Nb", "Si", "Si", "Si", "Si", "Nb", "Nb", "Si", "Si", "Nb", "Nb", "Si", "Si", "Nb", "Nb", "Nb", "Nb", "Nb", "Nb", "Nb", "Nb", "Si", "Si", "Si", "Si", "Nb", "Nb", "Nb", "Nb", "Nb", "Nb", "Nb", "Nb"], "cartesian_positions_angstrom": [[1.956, 6.381, -16.239], [-4.028, 10.682, -16.241], [1.98, 9.081, -16.221], [-2.372, 8.542, -16.213], [-0.733, 6.4, -16.183], [-4.499, 6.912, -16.179], [-0.221, 10.181, -16.176], [-6.721, 8.018, -16.148], [-4.534, 4.216, -16.17], [-1.834, 4.198, -16.167], [-7.24, 4.234, -16.189], [-0.202, 2.051, -16.146], [3.73, 8.176, -14.584], [-2.059, 11.024, -14.603], [-2.68, 2.403, -14.522], [-6.282, 5.999, -14.515], [0.149, 8.154, -14.503], [-4.854, 8.925, -14.48], [0.167, 4.587, -14.45], [-2.728, 6.058, -14.46], [2.015, 6.424, -13.44], [-2.231, 8.728, -13.199], [-4.736, 3.984, -13.079], [-0.076, 1.884, -13.032], [1.737, 9.114, -12.508], [-1.946, 4.041, -12.43], [-3.998, 10.919, -12.401], [1.912, 3.945, -12.376], [-4.374, 6.921, -12.21], [-0.593, 6.518, -12.195], [-2.158, 9.354, -10.031], [-6.478, 3.665, -10.024], [2.098, 5.007, -9.974], [2.174, 9.29, -9.866], [-2.154, 3.56, -9.814], [-4.356, 8.729, -8.576], [0.077, 4.256, -8.468], [-8.548, 4.279, -8.446], [-4.426, 4.226, -8.431], [-0.073, 8.74, -8.452], [0.002, 10.82, -6.811], [-4.324, 6.512, -7.01], [-4.375, 10.809, -6.88], [0.048, 2.122, -6.892], [-0.032, 6.496, -6.961], [2.168, 6.504, -5.366], [-2.168, 2.168, -5.366], [-2.168, 6.504, -5.366], [-2.168, 10.84, -5.366], [-6.504, 6.504, -5.366], [2.168, 8.672, -3.833], [-2.168, 4.336, -3.833], [-2.168, 8.672, -3.833], [-6.504, 4.336, -3.833], [-6.504, 8.672, -3.833], [-4.336, 8.672, -2.3], [0.0, 0.0, -2.3], [0.0, 4.336, -2.3], [0.0, 8.672, -2.3], [-4.336, 4.336, -2.3], [-4.336, 10.84, -0.766], [0.0, 2.168, -0.766], [0.0, 6.504, -0.766], [0.0, 10.84, -0.766], [-4.336, 6.504, -0.766], [-2.168, 6.504, 0.766], [-2.168, 10.84, 0.766], [-6.504, 6.504, 0.766], [2.168, 6.504, 0.766], [-2.168, 2.168, 0.766], [-2.168, 8.672, 2.3], [-6.504, 4.336, 2.3], [-6.504, 8.672, 2.3], [2.168, 8.672, 2.3], [-2.168, 4.336, 2.3], [0.0, 4.336, 3.833], [0.0, 8.672, 3.833], [-4.336, 4.336, 3.833], [-4.336, 8.672, 3.833], [0.0, 0.0, 3.833], [0.0, 6.504, 5.366], [0.0, 10.84, 5.366], [-4.336, 6.504, 5.366], [-4.336, 10.84, 5.366], [0.0, 2.168, 5.366], [-6.487, 6.504, 6.916], [2.188, 6.565, 6.904], [-2.186, 2.057, 6.919], [-2.182, 6.496, 6.924], [-2.179, 10.855, 6.927], [-2.731, 8.625, 8.409], [-6.196, 4.315, 8.46], [-6.039, 8.707, 8.403], [1.822, 8.658, 8.508], [-2.221, 4.328, 8.494], [-8.691, 4.345, 9.288], [0.2, 4.43, 9.601], [-0.733, 10.634, 10.836], [-2.123, 8.182, 10.994], [0.85, 2.073, 10.958], [-3.18, 4.957, 10.975], [-4.622, 10.93, 11.06], [0.045, 6.188, 11.703], [-2.214, 1.787, 11.777], [-4.555, 8.226, 12.051], [-6.481, 4.044, 12.075], [-2.595, 6.563, 13.097], [-2.649, 10.16, 13.11], [4.0, 8.729, 13.117], [-0.438, 3.639, 13.138], [0.249, 8.732, 13.132], [-4.079, 3.575, 13.175], [-6.204, 6.5, 13.198], [2.474, 5.751, 13.207], [2.078, 7.814, 14.759], [-2.228, 4.53, 14.806], [-0.086, 6.164, 14.791], [1.549, 3.998, 14.835], [-2.256, 1.832, 14.805], [-1.723, 8.318, 14.802], [0.45, 1.812, 14.847], [-4.426, 5.635, 14.818], [-0.628, 10.513, 14.844], [-4.385, 11.037, 14.849], [-6.583, 3.997, 14.898], [-4.416, 8.338, 14.905], [-2.594, 6.538, 16.533], [3.886, 8.699, 16.541], [-0.459, 3.634, 16.533], [-2.607, 10.133, 16.559], [2.435, 5.807, 16.55], [-4.05, 3.633, 16.549], [0.288, 8.68, 16.533], [-6.225, 6.515, 16.56], [-4.423, 8.327, 17.744], [-2.254, 1.825, 17.726], [-0.085, 6.159, 17.725], [-6.587, 3.994, 17.749], [-4.051, 10.858, 18.917], [-1.89, 4.356, 18.914], [-4.789, 5.801, 18.925], [1.716, 7.971, 18.911], [-1.883, 7.961, 18.906], [0.264, 1.459, 18.922], [1.719, 4.366, 18.919], [-0.431, 10.86, 18.915], [-2.272, 9.968, 20.632], [-0.116, 3.467, 20.629], [-6.568, 6.694, 20.63], [-0.052, 8.855, 20.63], [-4.42, 8.329, 20.63], [-2.253, 1.824, 20.634], [2.61, 6.132, 20.632], [-3.893, 3.968, 20.629], [-0.088, 6.162, 20.633], [-6.59, 3.994, 20.632], [-2.784, 6.194, 20.628], [3.718, 8.35, 20.629], [1.723, 4.364, 22.347], [-0.441, 10.865, 22.338], [-4.79, 5.807, 22.336], [1.712, 7.959, 22.354], [-1.894, 7.962, 22.35], [0.272, 1.457, 22.341], [-4.055, 10.846, 22.347], [-1.884, 4.36, 22.342], [-0.089, 6.166, 23.536], [-6.589, 3.992, 23.519], [-4.424, 8.326, 23.536], [-2.259, 1.826, 23.517], [0.287, 8.68, 24.734], [-6.221, 6.514, 24.702], [-0.447, 3.634, 24.689], [-2.614, 10.131, 24.725], [2.44, 5.797, 24.723], [-4.072, 3.624, 24.712], [-2.611, 6.539, 24.727], [3.883, 8.671, 24.702]]}}], "notes_on_the_results": {"notes": ["in cell 1 the two interfaces together are rich in the semiconductor's anions, as the search could choose among a face's endings and add atoms; a real contact with fewer to draw on could have another barrier", "at hole barriers under −0.07 eV the Fermi level is inside r²SCAN's own valence band, whose holes may hold the barrier up", "the search could add or remove atoms at the chemical potentials given, as if from a reservoir, and the interface energy includes what that gained; had the two crystals been their only source, with pure elements left over, the same cells would give 1.17 J/m², or less if those elements reacted in turn", "the calculated gap is 0.2 to 0.4 eV narrower than the measured one"]}, "run_times": ["structure search with the learned potential PET-MAD, 3 runs (74 to 178 atoms): 443 to 1,336 s each on 16 vCPUs (AMD EPYC).", "r²SCAN relaxation in our DFT code (178 atoms): 266 s on 16 vCPUs (AMD EPYC).", "r²SCAN single point in our DFT code (178 atoms): 604 s on 60 vCPUs (AMD EPYC)."]}